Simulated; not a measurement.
{"formula": "SrBi2Ta2O9", "space_group": "I4/mmm", "property": "Seebeck coefficient against doping and temperature", "of": {"carriers": "electrons"}, "method": {"name": "Boltzmann equation at a constant relaxation time, on HSE06's bands with spin–orbit coupling, as our own script fitted them to its levels and r²SCAN's", "program": "The DFT code and BoltzTraP2 26.3.1"}, "notes": ["BoltzTraP2 interpolated the bands from 137 k-points that symmetry leaves distinct, and misses further points near the edges by about 1 meV.", "Each mass is that of one parabolic band with as many electrons and the same conductivity or Seebeck coefficient.", "While one sign of carrier conducts, the coefficient depends on how the relaxation time changes with energy, and not on its length. The second set of values has scattering in proportion to the density of states, which in doped crystals missed measurements by more, nearly always falling short, and sometimes had the wrong sign.", "The highest power factor is sought among the dopings of 10¹⁷ to 10²¹ per cm³ that give the coefficient the carriers' own sign, and leave the Fermi level within 0.5 eV of the gap.", "Doping only moves the Fermi level in the static crystal's bands, which is crude at 10²¹ per cm³. Phonon drag and polarons are left out, and whether the crystal can be so doped or so heated isn't calculated.", "The remaining notes are on the crystal's structure and ground state.", "A real form can lie above another if it is made at high pressure or temperature. DFT can also misrank two forms, as r²SCAN puts rutile above anatase, and hcp Co above bcc.", "With spin–orbit coupling a gap in r²SCAN is usually too narrow, so it needn't be nearer the real one than the gap without."], "caution": "Some of these results are doubtful; see the notes after them.", "structure": {"cell": {"a": 3.905, "c": 24.673}, "sites": [["Sr", "2a", 0, 0, 0], ["Bi", "4e", 0, 0, 0.2005], ["Ta", "4e", 0, 0, 0.4138], ["O", "2b", 0, 0, 0.5], ["O", "4d", 0, 0.5, 0.25], ["O", "4e", 0, 0, 0.3377], ["O", "8g", 0, 0.5, 0.0774]], "relaxed_in": "r²SCAN", "starting_structure": "a calculated one from the Materials Project"}, "values": {"net_doping_per_cm3": [1e+18, 1e+19, 1e+20, 1e+21], "seebeck_coefficient_microvolt_per_K": {"300 K": [-530, -335, -158, -26], "600 K": [-618, -420, -226, -52], "900 K": [-658, -460, -262, -80]}, "seebeck_coefficient_with_scattering_by_density_of_states_microvolt_per_K": {"300 K": [-468, -276, -126, -18], "600 K": [-579, -383, -198, -35], "900 K": [-628, -430, -236, -49]}, "seebeck_coefficient_by_axis_microvolt_per_K": {"a": {"300 K": [-543, -347, -164, -26], "600 K": [-624, -426, -230, -52], "900 K": [-662, -463, -265, -80]}, "c": {"300 K": [-436, -238, -50, 44], "600 K": [-500, -301, -103, 72], "900 K": [-535, -337, -137, 67]}}, "conductivity_over_relaxation_time_1e18_per_ohm_m_s": {"300 K": [0.026, 0.26, 2.7, 29], "600 K": [0.028, 0.28, 2.8, 28], "900 K": [0.028, 0.28, 2.8, 27]}, "conductivity_over_relaxation_time_by_axis_1e18_per_ohm_m_s": {"a": {"300 K": [0.035, 0.35, 3.8, 43], "600 K": [0.039, 0.39, 4.1, 42], "900 K": [0.041, 0.41, 4.1, 40]}, "c": {"300 K": [0.0094, 0.088, 0.45, 0.21], "600 K": [0.0041, 0.04, 0.28, 0.23], "900 K": [0.0024, 0.023, 0.18, 0.24]}}, "fermi_level_above_the_conduction_band_bottom_eV": {"300 K": [-0.09, -0.03, 0.05, 0.31], "600 K": [-0.24, -0.12, 0.02, 0.3], "900 K": [-0.4, -0.22, -0.03, 0.29]}, "conductivity_mass_in_electron_masses": {"300 K": [1.1, 1.1, 1.1, 0.99], "600 K": [1.0, 1.0, 1.0, 1.0], "900 K": [1.0, 1.0, 1.0, 1.1]}, "seebeck_mass_in_electron_masses": {"300 K": [1.3, 1.3, 1.4, 0.86], "600 K": [1.3, 1.3, 1.3, 0.88], "900 K": [1.2, 1.2, 1.2, 0.92]}, "highest_power_factor_over_relaxation_time_1e10_W_per_m_K2_s": {"300 K": 7.0, "600 K": 16, "900 K": 25}, "doping_at_that_power_factor_per_cm3": {"300 K": 2e+20, "600 K": 2e+20, "900 K": 3e+20}, "seebeck_coefficient_at_that_power_factor_microvolt_per_K": {"300 K": -120, "600 K": -157, "900 K": -166}, "gap_of_these_bands_eV": 3.16}, "ground_state": {"method": "r²SCAN", "program": "dft", "energy_above_hull_meV_per_atom": 21, "magnetic_order": "none"}, "notes_on_the_results": {"notes": ["The bands are r²SCAN's, corrected by a fit to HSE06's own levels at 36 k-points. Near the edges the fit misses a point that is left out of it by about 6 meV, on average.", "The bands have a gap of 3.16 eV, against a gap of 2.27 eV in r²SCAN with spin–orbit coupling.", "Within 0.3 eV of their bottom, the conduction bands have minima at the zone-boundary point k = (0, 0, 1) (one valley) and at the zone-boundary point k = (0, 0, 1) (one valley, 0.09 eV higher). Here k is in the reciprocal axes of the conventional cell. Valleys with a barrier of under 15 meV between them count as one.", "The values without an axis are for grains of all orientations side by side. It can conduct under 5% as well along c as it does at best, so the coefficient there is of little use.", "The remaining notes are on the crystal's structure and ground state.", "The crystal lies 21 meV per atom above another structure of this formula, a measured one (COD 1525918) in space group Cmc2_1.", "Without spin–orbit coupling, a wide gap in r²SCAN of an oxide of Bi is typically within about 10% of the measured edge of absorption."], "on_the_method": {"known_error": "In our only tests with gaps over 1 eV in r²SCAN, on three oxides and TiCoSb, whose gaps reach 2.2 eV, it fell short of all 14 measured coefficients, typically by a third."}}, "run_times": {"this_property": ["r²SCAN+SOC single point with band energies, 6 runs (14 atoms, 49 k-points): from 8 s (bands at 6 k-points) to 27 s (bands at 100 k-points) on 16 vCPUs (AMD EPYC), summing to 81 s.", "Gaussian-process model of a hybrid's correction to the bands, 3 runs: 1 to 2 s each on 4 vCPUs (AMD EPYC), summing to 5 s.", "HSE06+SOC single point with band energies, 2 runs (14 atoms, 25 k-points, light settings): 79 s (bands at 12 k-points) and 97 s (bands at 18 k-points) on 16 vCPUs (AMD EPYC).", "BoltzTraP2, band interpolation and Boltzmann transport (14 atoms, 11 bands, 137 irreducible k-points): 6 s on 4 vCPUs (AMD EPYC).", "BoltzTraP2, band interpolation and search for valleys (14 atoms, 11 bands, 137 irreducible k-points): 4 s on 4 vCPUs (AMD EPYC).", "Together these used 70 vCPU-minutes."]}}